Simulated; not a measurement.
{"formula": "SrWN3", "space_group": "P1", "property": "Raman spectrum", "method": {"name": "harmonic modes at Γ, from force constants, Born charges and Raman tensors by perturbation theory in r²SCAN, with Placzek's formula for a powder's areas at 532 nm and 300 K, off resonance", "program": "Our DFT code, with our own scripts for the modes, their symmetries and their areas", "known_error": "In our tests on 40 insulators, half of 110 measured Raman lines were met within 1.4%, and nine in ten within 7%; the line of largest area was the one that is measured strongest in 8 of 10 crystals (whose spectra we took from memory), and no efficiency was set against a measured one."}, "notes": ["Strongest means of largest area. Widths aren't calculated, and a narrow line may stand taller.", "Only a few kinds of bond are examined in naming a mode's motion, so it may also stretch others.", "Stability away from Γ wasn't calculated.", "The values leave out spin–orbit coupling.", "The remaining notes are on the crystal's structure and ground state.", "The gap in r²SCAN is typically 20 to 30% too narrow, by our tests."], "caution": "Some of these results are doubtful; see the notes after them.", "values": {"lines_allowed_by_symmetry": 27, "strongest_line_cm-1": 90, "strongest_line_percent_of_area": 17, "strongest_line_efficiency_1e-9_per_cm_per_sr": 5300, "total_efficiency_1e-9_per_cm_per_sr": 32000, "lines": [{"frequency_cm-1": 78, "symmetry": "A", "area_percent_of_strongest": 35, "kinetic_energy_and_motion": "Sr 59%, W 24%, N 17%"}, {"frequency_cm-1": 90, "symmetry": "A", "area_percent_of_strongest": 100, "kinetic_energy_and_motion": "Sr 60%, W 34%"}, {"frequency_cm-1": 102, "symmetry": "A", "area_percent_of_strongest": 16, "kinetic_energy_and_motion": "Sr 72%, W 24%"}, {"frequency_cm-1": 105, "symmetry": "A", "area_percent_of_strongest": 10, "kinetic_energy_and_motion": "W 66%, Sr 24%"}, {"frequency_cm-1": 119, "symmetry": "A", "area_percent_of_strongest": 25, "kinetic_energy_and_motion": "W 52%, Sr 41%"}, {"frequency_cm-1": 135, "symmetry": "A", "area_percent_of_strongest": 3, "kinetic_energy_and_motion": "Sr 64%, W 27%"}, {"frequency_cm-1": 160, "symmetry": "A", "area_percent_of_strongest": 11, "kinetic_energy_and_motion": "Sr 68%, W 25%"}, {"frequency_cm-1": 180, "symmetry": "A", "area_percent_of_strongest": 3, "kinetic_energy_and_motion": "Sr 79%"}, {"frequency_cm-1": 193, "symmetry": "A", "area_percent_of_strongest": 5, "kinetic_energy_and_motion": "Sr 37%, W 37%, N 26%"}, {"frequency_cm-1": 253, "symmetry": "A", "area_percent_of_strongest": 26, "kinetic_energy_and_motion": "N 64%, W 33%"}, {"frequency_cm-1": 275, "symmetry": "A", "area_percent_of_strongest": 6, "kinetic_energy_and_motion": "N 89%"}, {"frequency_cm-1": 325, "symmetry": "A", "area_percent_of_strongest": 7, "kinetic_energy_and_motion": "N 95%"}, {"frequency_cm-1": 334, "symmetry": "A", "area_percent_of_strongest": 14, "kinetic_energy_and_motion": "N 93%"}, {"frequency_cm-1": 340, "symmetry": "A", "area_percent_of_strongest": 33, "kinetic_energy_and_motion": "N 94%"}, {"frequency_cm-1": 371, "symmetry": "A", "area_percent_of_strongest": 16, "kinetic_energy_and_motion": "N 92%"}, {"frequency_cm-1": 393, "symmetry": "A", "area_percent_of_strongest": 42, "kinetic_energy_and_motion": "N 95%"}, {"frequency_cm-1": 405, "symmetry": "A", "area_percent_of_strongest": 22, "kinetic_energy_and_motion": "N 93%"}, {"frequency_cm-1": 457, "symmetry": "A", "area_percent_of_strongest": 12, "kinetic_energy_and_motion": "N 98%"}, {"frequency_cm-1": 472, "symmetry": "A", "area_percent_of_strongest": 4, "kinetic_energy_and_motion": "N 95%; shifts N₂ groups"}, {"frequency_cm-1": 488, "symmetry": "A", "area_percent_of_strongest": 7, "kinetic_energy_and_motion": "N 91%"}, {"frequency_cm-1": 557, "symmetry": "A", "area_percent_of_strongest": 8, "kinetic_energy_and_motion": "N 91%; shifts N₂ groups"}, {"frequency_cm-1": 632, "symmetry": "A", "area_percent_of_strongest": 41, "kinetic_energy_and_motion": "N 98%; turns N₂ groups"}, {"frequency_cm-1": 723, "symmetry": "A", "area_percent_of_strongest": 74, "kinetic_energy_and_motion": "N 96%; stretches W–N"}, {"frequency_cm-1": 817, "symmetry": "A", "area_percent_of_strongest": 10, "kinetic_energy_and_motion": "N 92%; stretches W–N"}, {"frequency_cm-1": 926, "symmetry": "A", "area_percent_of_strongest": 32, "kinetic_energy_and_motion": "N 95%; stretches W–N"}, {"frequency_cm-1": 933, "symmetry": "A", "area_percent_of_strongest": 27, "kinetic_energy_and_motion": "N 97%; stretches W–N"}, {"frequency_cm-1": 961, "symmetry": "A", "area_percent_of_strongest": 15, "kinetic_energy_and_motion": "N 98%; stretches W–N"}], "optical_modes_by_where_symmetry_allows_them": {"Raman and infrared": "27A"}, "mean_electronic_permittivity": 7.23}, "structure": {"cell": {"a": 3.666, "b": 6.343, "c": 6.63, "alpha": 110.07, "beta": 96.37, "gamma": 91.06}, "sites": [["Sr", "1a", 0, 0, 0], ["Sr", "1a", 0.063, 0.531, 0.4702], ["W", "1a", 0.4754, 0.5088, 0.9824], ["W", "1a", 0.5509, 0.0313, 0.477], ["N", "1a", 0.068, 0.101, 0.4238], ["N", "1a", 0.5142, 0.3341, 0.1436], ["N", "1a", 0.5217, 0.8064, 0.1672], ["N", "1a", 0.5648, 0.8615, 0.6422], ["N", "1a", 0.6461, 0.3712, 0.6832], ["N", "1a", 0.9494, 0.4867, 0.8472]], "relaxed_in": "r²SCAN", "starting_structure": "a calculated one from the Materials Project"}, "ground_state": {"method": "r²SCAN", "program": "our DFT code", "energy_above_hull_meV_per_atom": 51, "magnetic_order": "none"}, "notes_on_the_results": {"notes": ["The line at 723 cm⁻¹ is 74% as strong as the strongest, so the calculation's error could make them change places.", "In the vibration at 90 cm⁻¹, with the largest move of an atom taken as 0.1 Å, the first-order changes of length include −0.02 to +0.03 Å for W–N (1.78 to 2.12 Å long, and changing most at 2.03) and −0.06 to +0.07 Å for Sr–N (2.57 to 3.06 Å long, and changing most at 2.66).", "For the three strongest lines, the sites with at least 15% of the kinetic energy are: Sr1 (46%) and W2 (22%) in the A line at 90 cm⁻¹; N1 (82%) in the A line at 723 cm⁻¹; N3 (71%) in the A line at 393 cm⁻¹. An element's sites are numbered in the structure's order.", "With a least direct gap of only 1.55 eV in r²SCAN, the Raman strengths are rough, and in our test a gap of 1.2 eV gave ZnO the wrong strongest line. They grow fast as a gap narrows, so any error in the gap shows in them, and a laser of 2.33 eV that is near the real gap, or above it, gives other strengths, by resonance.", "Polar modes are given at their transverse frequencies, with only the Raman area that is scattered within about 15 cm⁻¹ of those. Their longitudinal and oblique waves scatter at other frequencies, up to 982 cm⁻¹, and are left out of the lines, the total and the shares.", "The remaining notes are on the crystal's structure and ground state.", "An estimate puts this formula's other structure higher. It rests on a stored DFT result in VASP's r²SCAN+rVV10, shifted by a fit to the scale of our DFT code's r²SCAN. Only the shift depends on a structure that a learned potential relaxed."]}, "run_times": {"this_property": ["Our DFT code, r²SCAN DFPT Γ-point phonons, permittivity and Born charges with their ground state (10 atoms, 112 k-points, further k-points of its own for the field's response): 2.2 min on 4 vCPUs (Intel Xeon 6975P-C).", "Our DFT code, r²SCAN DFPT Raman tensors and χ⁽²⁾ with their ground state (10 atoms, 112 k-points, further k-points of its own for the field's response): 1.9 min on 16 vCPUs (AMD EPYC).", "Together these used 39 vCPU-minutes."]}}